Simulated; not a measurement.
{"formula": "BaY2Mg3", "space_group": "P4/mmm", "property": "plasma frequency and Fermi velocity", "method": {"name": "r²SCAN", "program": "The DFT code and BoltzTraP2 26.3.1", "known_error": "In our tests on 28 metals, its plasma frequencies missed the measured ones by 13% in the median and were mostly too high, most of all in the magnets Fe and FeSn, at 1.7 and 2.6 times the measured."}, "notes": ["BoltzTraP2 interpolated the bands from 728 irreducible k-points. The sums over the Fermi surface are at 300 K, without spin–orbit coupling. The plasma frequency is Drude's, unscreened. All electrons are taken to have one mean free path λ, which isn't calculated. Correlations that make electrons heavier are left out."], "values": {"plasma_frequency_eV": 2.7, "rms_fermi_velocity_1e5_m_per_s": 2.98, "resistivity_times_mean_free_path_1e-16_ohm_m2": 21.9, "lowest_plasma_frequency_eV": 2.16, "highest_plasma_frequency_eV": 2.93, "resistivity_times_mean_free_path_along_best_axis_1e-16_ohm_m2": 19.1, "resistivity_times_mean_free_path_along_worst_axis_1e-16_ohm_m2": 31.1}, "structure": {"cell": {"a": 3.921, "c": 12.354}, "sites": [["Ba", "1a", 0, 0, 0], ["Y", "2g", 0, 0, 0.3522], ["Mg", "1d", 0.5, 0.5, 0.5], ["Mg", "2h", 0.5, 0.5, 0.2068]], "relaxed_in": "r²SCAN", "starting_structure": "a calculated one from the Alexandria database"}, "ground_state": {"method": "r²SCAN", "program": "dft", "energy_above_hull_meV_per_atom": 35, "magnetic_order": "none"}, "notes_on_the_results": {"notes": ["The plasma frequency is 2.93 eV in the ab plane and 2.16 along c, with a root mean square of 2.70. On their own k-mesh, these sums have 0.99 states per eV and atom at the Fermi level.", "The resistivity times λ is 19.1 × 10⁻¹⁶ Ω m² in the ab plane and 31.1 along c, with a harmonic mean of 21.9."]}, "run_times": {"this_property": ["r²SCAN single point with band energies, 2 runs (6 atoms, 256 k-points): 12 s (bands at 56 k-points) and 13 s (bands at 126 k-points) on 4 vCPUs (AMD EPYC).", "r²SCAN single point with band energies, 5 runs (6 atoms, 256 k-points): from 9 s (bands at 270 k-points) to 16 s (bands at 728 k-points) on 16 vCPUs (AMD EPYC), summing to 54 s.", "BoltzTraP2, band interpolation and Boltzmann transport, 4 runs (6 atoms, 6 bands): from 4 s (56 irreducible k-points) to 8 s (728 irreducible k-points) on 4 vCPUs (AMD EPYC), summing to 20 s.", "Together these used 17 vCPU-minutes."]}}